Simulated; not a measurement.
{"formula": "AuSn4", "space_group": "Ccce", "property": "dilute substitutional solute", "of": {"solute": "Ni"}, "method": {"name": "r²SCAN supercell, relaxed in a fixed cell and corrected for its strain", "program": "dft", "known_error": "In pure non-magnetic metals, plain r²SCAN missed 22 measured heats of solution by 0.13 eV on average and up to 0.5, 32 changes of volume by 0.6 Å³ and up to 3.8, with transition metals' the worst, and 18 bindings with a vacancy by 0.07 eV and up to 0.2, and all three heats at saturation were 0.3 to 0.7 eV too high; no compound was checked."}, "notes": ["One atom of Ni took the place of one of Au or Sn in a supercell of 60 atoms that repeats every 11.9 Å, and the atoms were relaxed in the fixed cell. Each of two unlike sites was calculated.", "The values leave out spin–orbit coupling.", "The remaining notes are on the crystal's structure and ground state.", "r²SCAN puts grey tin, the reference for Sn, about 0.1 eV per atom too far below white tin, the metal (against the real difference in Mehl et al., arXiv:2010.07168). So a metal's formation energy can be about 0.1 eV too high for each Sn atom, as our fit to measured intermetallics also finds, with a wide scatter. That changes its energy above the hull only where elemental Sn is a competing phase."], "values": {"replaces": "Au", "heat_of_solution_from_its_element_eV": -0.42, "chemical_potential_of_the_replaced_atom_for_that_heat_from_its_element_eV": -0.29, "heat_of_solution_at_saturation_eV": 0.08, "change_of_volume_Å3_per_solute_atom": -12.1}, "structure": {"origin_choice": 2, "cell": {"a": 6.577, "b": 11.854, "c": 6.538}, "sites": [["Au", "4a", 0, 0.25, 0.25], ["Sn", "16i", 0.1647, 0.1194, 0.5852]], "relaxed_in": "r²SCAN", "starting_structure": "a calculated one from the Materials Project"}, "ground_state": {"method": "r²SCAN", "program": "dft", "energy_above_hull_meV_per_atom": 85, "magnetic_order": "none"}, "notes_on_the_results": {"notes": ["Its heat of solution on Au is −0.42 eV, counted from ferromagnetic fcc Ni (space group Fm-3m), so dissolving it gives off heat. By these energies the host lies above a mixture of other phases, and so can't grow in equilibrium. The conditions that those would set stand in for its growth, with a chemical potential, counted from the element at 0 K, of −0.29 eV for Au. The heat would be 0.34 eV on Sn. At saturation the heat on Au is 0.08 eV, with chemical potentials, counted from the elements at 0 K, of −0.50 eV for Ni and −0.29 eV for Au, in equilibrium with elemental Sn, solid Au₂Sn₃ from our own calculations and solid NiAuSn₂ from the Materials Project. That heat depends on how stable solid Au₂Sn₃ really is, for which only a predicted structure was used. The higher the heat at saturation, the less dissolves. The host lies 85 meV per atom above its competing phases of other formulas, and is taken as level with them for the chemical potentials, which is a convention: setting them by the host and some of those phases could move a heat by many times that much.", "With the Ni on Au, relaxing moves the nearest atoms: 8 Sn by 0.17 Å inwards. The Ni stays on the site, and as nearest neighbours has 8 Sn at 2.72 Å. By the cell's stress and the host's bulk modulus, each atom of Ni would shrink the crystal by 12.1 Å³, or 48% of a mean atom's volume. For the fixed cell's strain, 0.01 eV has been taken off its energy there. The Ni has next to no moment.", "On Sn the Ni would change the volume by −2.2 Å³, ends 1.87 Å off the site, and has 6 Sn at 2.52 to 2.80 Å and 1 Au at 2.64 Å.", "No site between the atoms was calculated. Each cell was relaxed again after the Ni had been pushed 0.3 Å off its place, so that no symmetry could hold it. That gained no more than 0.02 eV. A lower form may still have been missed. Zero-point motion and the entropy of vibrations are left out."]}, "run_times": {"this_property": ["Choice of a supercell: 2 s on 16 vCPUs (AMD EPYC).", "r²SCAN single point, 7 runs: from 15 s (10 atoms, 750 k-points) to 6.9 min (60 atoms, 5×5×5 k-mesh) on 16 vCPUs (AMD EPYC), summing to 15 min.", "r²SCAN relaxation in a fixed cell, 10 runs (60 atoms, 16 k-points): from 69 s (5 steps) to 20 min (spin-polarised, 16 steps) on 16 vCPUs (AMD EPYC), summing to 60 min.", "Together these used 20 vCPU-hours.", "Its runs, timed or not, include those on the perfect crystal, but not any shared ones behind its elements' energies and its competing phases."]}}